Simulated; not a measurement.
{"formula": "SrYAgSe3", "space_group": "P2_1/m", "property": "band gap", "method": {"name": "HSE06, without phonons or spin–orbit coupling, but for the values that name the coupling", "program": "dft", "known_error": "In our tests on 80 compounds of Cu or Ag, HSE06 missed the measured gap by 0.35 eV on average, and was usually too narrow."}, "notes": ["Coordinates of k are in the reciprocal axes of the conventional cell."], "caution": "The crystal's structure or ground state is in some doubt; see the notes after the results.", "structure": {"cell": {"a": 8.379, "b": 4.149, "c": 9.244, "beta": 104.37}, "sites": [["Ag", "2e", 0.0893, 0.25, 0.0845], ["Sr", "2e", 0.2002, 0.25, 0.7439], ["Y", "2e", 0.6772, 0.25, 0.6649], ["Se", "2e", 0.0963, 0.25, 0.3713], ["Se", "2e", 0.5617, 0.25, 0.3439], ["Se", "2e", 0.7388, 0.25, 0.9836]], "relaxed_in": "r²SCAN+rVV10", "starting_structure": "a calculated one from the Open Quantum Materials Database"}, "values": {"band_gap_eV": 1.69, "gap_type": "indirect", "valence_top_at": "Γ", "conduction_bottom_at": "zone-boundary point k = (0, 0, 0.5)", "least_direct_gap_eV": 1.76, "least_direct_gap_at": "zone-boundary point k = (0, 0, 0.5)", "band_gap_with_spin_orbit_eV": 1.66}, "ground_state": {"method": "r²SCAN+rVV10", "program": "dft", "energy_above_hull_meV_per_atom": 0, "band_gap_eV": 1.21, "magnetic_order": "none"}, "notes_on_the_results": {"notes": ["The gap with spin–orbit coupling is HSE06's, less the 0.03 eV that the coupling takes from the gap in r²SCAN on this structure.", "The remaining notes are on the crystal's structure and ground state.", "The crystal's relaxation moved far from the starting structure."]}, "run_times": {"this_property": ["HSE06 single point with band energies (12 atoms, 48 k-points, bands at 3 k-points): 29 s on 16 vCPUs (AMD EPYC).", "r²SCAN single point, 2 runs (12 atoms): 10 s (36 k-points) and 21 s (140 k-points) on 4 vCPUs (AMD EPYC).", "r²SCAN single point with band energies (12 atoms, 36 k-points, bands at 85 k-points): 14 s on 16 vCPUs (AMD EPYC).", "r²SCAN single point with band energies, 2 runs (12 atoms, 36 k-points): 8 s (bands at 10 k-points) and 13 s (bands at 24 k-points) on 4 vCPUs (AMD EPYC).", "r²SCAN+SOC single point with band energies (12 atoms, 36 k-points, with a search for the band edges over many further k-points): 18 s on 16 vCPUs (AMD EPYC).", "Together these used 20 vCPU-minutes.", "Of these, the runs added for a study of the band edges with spin–orbit coupling (methods run: r²SCAN, r²SCAN+SOC) used 12 vCPU-minutes.", "A calculation may also rest on runs that weren't added for it."]}}